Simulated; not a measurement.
{"series": "On fluorides and fluorinated surfaces, a metal atom takes 1 tfac in exchange for the surface's halide", "what_changes": "the surface", "about": "These values are gathered from the members' own records, and the series may have further members that aren't given here. A pair of members is compared in the methods that have both. The methods disagree on it if two put it in opposite orders, each by more than any stated margin, and it's otherwise too close to tell if one is within that margin. Signs are counted likewise. A percentage is null where the mean size is within the margin. Agreement between methods doesn't show that they're right.", "quantities": [{"quantity": "the energy to take up the last ligand from its acid, in eV", "methods_and_checks": ["A model of a step in thermal atomic layer etching. Materials and reagents are varied systematically, so this pair needn't be a known or workable etch. Each value is the energy of its equation's right side less the left, so a large positive one is a very unfavourable step. What isn't in square brackets is a gas. Each gas is the one written molecule, though some would condense or form dimers, as those of Al and Ga do strongly. Plane-wave PAW DFT, with no zero-point terms. Learned potentials proposed the structures, r²SCAN+rVV10 converged them, and any other method is a single point on those. RPBE has no dispersion term, so can put a state that dispersion binds, as it does a large adsorbed molecule, far too high. This sort missed our check against the temperatures at which chlorosilanes and TiCl₄ begin to etch fluoride powders, which tests only an order. Over 17 cases, the energy of an atom's whole removal from one flat face in r²SCAN+rVV10 put 28 of 38 like pairs (74%) in the measured order, where the mark was 75% and chance gives 50%. Those cases rest on seven slabs, and no other ligand or sort of surface was tested. With two or more ligands on the atom, one search alone can miss a far lower form. "], "members": [{"member": "GaF₃(01-12) at its fivefold site", "note": "[surface] + Htfac → [Ga with 1 tfac] + HF. tfac is trifluoroacetylacetonate.", "r²SCAN+rVV10": -1.23, "HSE06-D3(BJ)": -0.96, "rev-vdW-DF2": -0.81, "RPBE": 0.42, "ωB97M-V": -1.26}, {"member": "HfF₄(100)", "note": "[surface] + Htfac → [Hf with 1 tfac] + HF. tfac is trifluoroacetylacetonate.", "r²SCAN+rVV10": -1.0, "HSE06-D3(BJ)": -0.91, "rev-vdW-DF2": -0.7, "RPBE": 0.32, "ωB97M-V": -1.1}, {"member": "InF₃(01-12)", "note": "[surface] + Htfac → [In with 1 tfac] + HF. tfac is trifluoroacetylacetonate.", "r²SCAN+rVV10": -0.4, "HSE06-D3(BJ)": -0.41, "rev-vdW-DF2": -0.28, "RPBE": 0.39, "ωB97M-V": -0.47}, {"member": "LaF₃(0001)", "note": "[surface] + Htfac → [La with 1 tfac] + HF. tfac is trifluoroacetylacetonate.", "r²SCAN+rVV10": -0.22, "HSE06-D3(BJ)": -0.27, "rev-vdW-DF2": -0.06, "RPBE": 0.72, "ωB97M-V": -0.33}, {"member": "LiF(100)", "note": "[surface] + Htfac → [Li with 1 tfac] + HF. tfac is trifluoroacetylacetonate.", "r²SCAN+rVV10": 0.88, "rev-vdW-DF2": 0.91, "RPBE": 1.25, "ωB97M-V": 0.8}, {"member": "MgF₂(110)", "note": "[surface] + Htfac → [Mg with 1 tfac] + HF. tfac is trifluoroacetylacetonate.", "r²SCAN+rVV10": -0.55, "HSE06-D3(BJ)": -0.55, "rev-vdW-DF2": -0.34, "RPBE": 0.43, "ωB97M-V": -0.64}, {"member": "ScF₃(100) at its fivefold site", "note": "[surface] + Htfac → [Sc with 1 tfac] + HF. tfac is trifluoroacetylacetonate. Its own record lists a doubt.", "r²SCAN+rVV10": -1.1, "HSE06-D3(BJ)": -0.99, "rev-vdW-DF2": -0.81, "RPBE": 0.16}, {"member": "SnF₄(001)", "note": "[surface] + Htfac → [Sn with 1 tfac] + HF. tfac is trifluoroacetylacetonate.", "r²SCAN+rVV10": -0.28, "HSE06-D3(BJ)": -0.18, "rev-vdW-DF2": -0.19, "RPBE": 0.57, "ωB97M-V": -0.35}, {"member": "ZnF₂(110)", "note": "[surface] + Htfac → [Zn with 1 tfac] + HF. tfac is trifluoroacetylacetonate.", "r²SCAN+rVV10": -0.54, "HSE06-D3(BJ)": -0.44, "rev-vdW-DF2": -0.26, "RPBE": 0.6, "ωB97M-V": -0.59}, {"member": "fluorinated bixbyite In₂O₃(111), with 3.4 F per nm²", "note": "[surface] + Htfac → [In with 1 tfac] + HF. With 1 tfac, 1 of the surface's own F has gone to a new site, and that state's energy includes this, on which the methods can differ much. tfac is trifluoroacetylacetonate.", "r²SCAN+rVV10": -0.26, "HSE06-D3(BJ)": -0.33, "rev-vdW-DF2": -0.04, "RPBE": 0.9, "ωB97M-V": -0.35}, {"member": "fluorinated monoclinic HfO₂(-111), with 18.3 F per nm²", "note": "[surface] + Htfac → [Hf with 1 tfac] + HF. It starts from a rebuilt surface, 1.19 eV below the prepared one in r²SCAN+rVV10, in which the Hf atom has already come out onto the surface, 6.3 Å from its site, and has 6 F as neighbours. An O and an F have also traded sites 8 Å from that atom, which gives 0.2 eV of that gain. With 1 tfac, 1 of the surface's own O has changed site. That state's energy includes this, on which the methods can differ much. tfac is trifluoroacetylacetonate. The whole face can rebuild to a lower form. Its own record lists a doubt.", "r²SCAN+rVV10": -0.91, "HSE06-D3(BJ)": -0.84, "rev-vdW-DF2": -0.51, "RPBE": 0.93, "ωB97M-V": -1.02}, {"member": "fluorinated monoclinic ZrO₂(-111), with 18.0 F per nm²", "note": "[surface] + Htfac → [Zr with 1 tfac] + HF. It starts from a rebuilt surface, 0.85 eV below the prepared one in r²SCAN+rVV10, in which the Zr atom has already come out onto the surface, 6.4 Å from its site, and has 6 F as neighbours. An O and an F have also traded sites 8 Å from that atom, which gives 0.2 eV of that gain. With 1 tfac, 1 of the surface's own O has changed site. That state's energy includes this, on which the methods can differ much. tfac is trifluoroacetylacetonate. The whole face can rebuild to a lower form. Its own record lists a doubt.", "r²SCAN+rVV10": -0.8, "HSE06-D3(BJ)": -0.86, "rev-vdW-DF2": -0.49, "RPBE": 0.91, "ωB97M-V": -0.98}, {"member": "fluorinated rutile SnO₂(110), with 9.3 F per nm²", "note": "[surface] + Htfac → [Sn with 1 tfac] + HF. tfac is trifluoroacetylacetonate. Its own record lists a doubt.", "r²SCAN+rVV10": 0.19, "HSE06-D3(BJ)": 0.24, "rev-vdW-DF2": 0.36, "RPBE": 1.41}, {"member": "fluorinated wurtzite ZnO(10-10), with 11.9 F per nm²", "note": "[surface] + Htfac → [Zn with 1 tfac] + HF. With 1 tfac, 1 of the surface's own O has changed site. That state's energy includes this, on which the methods can differ much. tfac is trifluoroacetylacetonate. The whole face can rebuild to a lower form.", "r²SCAN+rVV10": -0.95, "HSE06-D3(BJ)": -0.75, "rev-vdW-DF2": -0.59, "RPBE": 0.61, "ωB97M-V": -1.04}, {"member": "fluorinated β-Ga₂O₃(010), with 11.6 F per nm²", "note": "[surface] + Htfac → [Ga with 1 tfac] + HF. tfac is trifluoroacetylacetonate. By a learned potential, the surface with 1 tfac on its Ga atom and 1 F fewer is metastable by about 0.5 eV. The whole face can rebuild to a lower form.", "r²SCAN+rVV10": -0.88, "HSE06-D3(BJ)": -0.79, "rev-vdW-DF2": -0.59, "RPBE": 0.31, "ωB97M-V": -0.93}, {"member": "α-AlF₃(01-12) at its fivefold site", "note": "[surface] + Htfac → [Al with 1 tfac] + HF. tfac is trifluoroacetylacetonate.", "r²SCAN+rVV10": -1.47, "HSE06-D3(BJ)": -1.22, "rev-vdW-DF2": -1.11, "RPBE": 0.13, "ωB97M-V": -1.49}, {"member": "α-AlF₃(01-12) at its sixfold site", "note": "[surface] + Htfac → [Al with 1 tfac] + HF. tfac is trifluoroacetylacetonate.", "r²SCAN+rVV10": -1.47, "HSE06-D3(BJ)": -1.22, "rev-vdW-DF2": -1.11, "RPBE": 0.13, "ωB97M-V": -1.49}, {"member": "α-AlF₃(01-12) with one added AlF₃ unit", "note": "[surface] + Htfac → [Al with 1 tfac] + HF. tfac is trifluoroacetylacetonate.", "r²SCAN+rVV10": -0.8, "HSE06-D3(BJ)": -0.62, "rev-vdW-DF2": -0.6, "ωB97M-V": -0.85}, {"member": "α-cristobalite SiO₂(101) with 4.9 F per nm²", "note": "[surface] + Htfac → [Si with 1 tfac] + HF. tfac is trifluoroacetylacetonate.", "r²SCAN+rVV10": 0.64, "HSE06-D3(BJ)": 0.61, "RPBE": 1.37, "ωB97M-V": 0.52}, {"member": "β-Si₃N₄(0001) with 6.0 F and 6.0 NH per nm²", "note": "[surface] + Htfac → [Si with 1 tfac] + HF. tfac is trifluoroacetylacetonate. Its own record lists a doubt.", "r²SCAN+rVV10": 0.57, "HSE06-D3(BJ)": 0.49, "rev-vdW-DF2": 0.6, "RPBE": 1.42, "ωB97M-V": 0.39}, {"member": "β-ZrF₄(100)", "note": "[surface] + Htfac → [Zr with 1 tfac] + HF. tfac is trifluoroacetylacetonate.", "r²SCAN+rVV10": -0.85, "HSE06-D3(BJ)": -0.84, "rev-vdW-DF2": -0.61, "RPBE": 0.28, "ωB97M-V": -0.95}, {"member": "β-ZrF₄(100) with one added ZrF₄ unit", "note": "[surface] + Htfac → [Zr with 1 tfac] + HF. It starts from a rebuilt surface, 0.06 eV below the prepared one in r²SCAN+rVV10, in which the Zr atom has 6 F as neighbours. HSE06-D3(BJ), rev-vdW-DF2 and above all RPBE put the prepared surface below the rebuilt one, which shifts their values wherever only one side is rebuilt. tfac is trifluoroacetylacetonate.", "ωB97M-V": -0.74}]}, {"quantity": "the energy for the atom to leave with its ligands, in eV", "methods_and_checks": ["A model of a step in thermal atomic layer etching. Materials and reagents are varied systematically, so this pair needn't be a known or workable etch. Each value is the energy of its equation's right side less the left, so a large positive one is a very unfavourable step. What isn't in square brackets is a gas. Each gas is the one written molecule, though some would condense or form dimers, as those of Al and Ga do strongly. Plane-wave PAW DFT, with no zero-point terms. Learned potentials proposed the structures, r²SCAN+rVV10 converged them, and any other method is a single point on those. RPBE has no dispersion term, so can put a state that dispersion binds, as it does a large adsorbed molecule, far too high. This sort missed our check against the temperatures at which chlorosilanes and TiCl₄ begin to etch fluoride powders, which tests only an order. Over 17 cases, the energy of an atom's whole removal from one flat face in r²SCAN+rVV10 put 28 of 38 like pairs (74%) in the measured order, where the mark was 75% and chance gives 50%. Those cases rest on seven slabs, and no other ligand or sort of surface was tested. With two or more ligands on the atom, one search alone can miss a far lower form. "], "members": [{"member": "GaF₃(01-12) at its fivefold site", "note": "[Ga with 1 tfac] → [vacancy] + GaF₂(tfac). In r²SCAN+rVV10 the vacancy can heal by 1.1 eV.", "r²SCAN+rVV10": 5.06, "HSE06-D3(BJ)": 4.28, "rev-vdW-DF2": 3.79, "RPBE": 1.29, "ωB97M-V": 4.85}, {"member": "HfF₄(100)", "note": "[Hf with 1 tfac] → [vacancy] + HfF₃(tfac).", "r²SCAN+rVV10": 4.47, "HSE06-D3(BJ)": 3.96, "rev-vdW-DF2": 3.33, "RPBE": 0.65, "ωB97M-V": 4.51}, {"member": "InF₃(01-12)", "note": "[In with 1 tfac] → [vacancy] + InF₂(tfac).", "r²SCAN+rVV10": 4.41, "HSE06-D3(BJ)": 3.98, "rev-vdW-DF2": 3.45, "RPBE": 1.59, "ωB97M-V": 4.26}, {"member": "LaF₃(0001)", "note": "[La with 1 tfac] → [vacancy] + LaF₂(tfac).", "r²SCAN+rVV10": 6.1, "HSE06-D3(BJ)": 5.64, "rev-vdW-DF2": 5.04, "RPBE": 2.09, "ωB97M-V": 6.28}, {"member": "LiF(100)", "note": "[Li with 1 tfac] → [vacancy] + Li(tfac).", "r²SCAN+rVV10": 2.43, "HSE06-D3(BJ)": 2.65, "rev-vdW-DF2": 2.1, "RPBE": 1.19, "ωB97M-V": 2.35}, {"member": "MgF₂(110)", "note": "[Mg with 1 tfac] → [vacancy] + MgF(tfac). In r²SCAN+rVV10 the vacancy can heal by 1.0 eV.", "r²SCAN+rVV10": 5.9, "HSE06-D3(BJ)": 5.61, "rev-vdW-DF2": 5.04, "RPBE": 3.27, "ωB97M-V": 5.71}, {"member": "ScF₃(100) at its fivefold site", "note": "[Sc with 1 tfac] → [vacancy] + ScF₂(tfac). In r²SCAN+rVV10 the vacancy can heal by 0.5 eV. Its own record lists a doubt.", "r²SCAN+rVV10": 5.32, "HSE06-D3(BJ)": 5.67, "rev-vdW-DF2": 4.86, "RPBE": 3.84, "ωB97M-V": 5.41}, {"member": "SnF₄(001)", "note": "[Sn with 1 tfac] → [vacancy] + SnF₃(tfac).", "r²SCAN+rVV10": 4.51, "HSE06-D3(BJ)": 3.93, "rev-vdW-DF2": 3.28, "RPBE": 0.94, "ωB97M-V": 4.3}, {"member": "ZnF₂(110)", "note": "[Zn with 1 tfac] → [vacancy] + ZnF(tfac). In r²SCAN+rVV10 the vacancy can heal by 0.7 eV.", "r²SCAN+rVV10": 4.07, "HSE06-D3(BJ)": 3.51, "rev-vdW-DF2": 3.02, "RPBE": 1.02, "ωB97M-V": 3.9}, {"member": "fluorinated bixbyite In₂O₃(111), with 3.4 F per nm²", "note": "[In with 1 tfac] → [vacancy] + InF₂(tfac). With 1 tfac, 1 of the surface's own F has gone to a new site, and that state's energy includes this, on which the methods can differ much.", "r²SCAN+rVV10": 6.07, "HSE06-D3(BJ)": 5.66, "rev-vdW-DF2": 4.9, "RPBE": 2.47, "ωB97M-V": 6.14}, {"member": "fluorinated monoclinic HfO₂(-111), with 18.3 F per nm²", "note": "[Hf with 1 tfac] → [vacancy] + HfF₃(tfac). It starts from a rebuilt surface, 1.19 eV below the prepared one in r²SCAN+rVV10, in which the Hf atom has already come out onto the surface, 6.3 Å from its site, and has 6 F as neighbours. An O and an F have also traded sites 8 Å from that atom, which gives 0.2 eV of that gain. With 1 tfac, 1 of the surface's own O has changed site. That state's energy includes this, on which the methods can differ much. The whole face can rebuild to a lower form. Its own record lists a doubt.", "r²SCAN+rVV10": 3.5, "HSE06-D3(BJ)": 3.25, "rev-vdW-DF2": 2.64, "RPBE": 0.26, "ωB97M-V": 3.62}, {"member": "fluorinated monoclinic ZrO₂(-111), with 18.0 F per nm²", "note": "[Zr with 1 tfac] → [vacancy] + ZrF₃(tfac). It starts from a rebuilt surface, 0.85 eV below the prepared one in r²SCAN+rVV10, in which the Zr atom has already come out onto the surface, 6.4 Å from its site, and has 6 F as neighbours. An O and an F have also traded sites 8 Å from that atom, which gives 0.2 eV of that gain. With 1 tfac, 1 of the surface's own O has changed site. That state's energy includes this, on which the methods can differ much. The whole face can rebuild to a lower form. Its own record lists a doubt.", "r²SCAN+rVV10": 3.34, "HSE06-D3(BJ)": 3.2, "rev-vdW-DF2": 2.58, "RPBE": 0.19, "ωB97M-V": 3.49}, {"member": "fluorinated rutile SnO₂(110), with 9.3 F per nm²", "note": "[Sn with 1 tfac] → [vacancy] + SnF₃(tfac). Its own record lists a doubt.", "r²SCAN+rVV10": 5.43, "HSE06-D3(BJ)": 5.21, "rev-vdW-DF2": 4.15, "RPBE": 1.3}, {"member": "fluorinated wurtzite ZnO(10-10), with 11.9 F per nm²", "note": "[Zn with 1 tfac] → [vacancy] + ZnF(tfac). With 1 tfac, 1 of the surface's own O has changed site. That state's energy includes this, on which the methods can differ much. Around the vacancy, 1 of the surface's own O has changed site. That state's energy includes this, on which the methods can differ much. The whole face can rebuild to a lower form.", "r²SCAN+rVV10": 3.22, "HSE06-D3(BJ)": 2.84, "rev-vdW-DF2": 2.48, "RPBE": 0.58, "ωB97M-V": 3.17}, {"member": "fluorinated β-Ga₂O₃(010), with 11.6 F per nm²", "note": "[Ga with 1 tfac] → [vacancy] + GaF₂(tfac). By a learned potential, the surface with 1 tfac on its Ga atom and 1 F fewer is metastable by about 0.5 eV. In r²SCAN+rVV10 the vacancy can heal by 1.2 eV. The whole face can rebuild to a lower form.", "r²SCAN+rVV10": 4.92, "HSE06-D3(BJ)": 4.23, "rev-vdW-DF2": 3.82, "RPBE": 1.33, "ωB97M-V": 4.88}, {"member": "α-AlF₃(01-12) at its fivefold site", "note": "[Al with 1 tfac] → [vacancy] + AlF₂(tfac). In r²SCAN+rVV10 the vacancy can heal by 0.7 eV.", "r²SCAN+rVV10": 6.13, "HSE06-D3(BJ)": 5.41, "rev-vdW-DF2": 4.98, "RPBE": 2.37, "ωB97M-V": 5.89}, {"member": "α-AlF₃(01-12) at its sixfold site", "note": "[Al with 1 tfac] → [vacancy] + AlF₂(tfac). In r²SCAN+rVV10 the vacancy can heal by 0.8 eV.", "r²SCAN+rVV10": 6.19, "HSE06-D3(BJ)": 5.48, "rev-vdW-DF2": 5.04, "RPBE": 2.46, "ωB97M-V": 5.95}, {"member": "α-AlF₃(01-12) with one added AlF₃ unit", "note": "[Al with 1 tfac] → [vacancy] + AlF₂(tfac).", "r²SCAN+rVV10": 3.28, "HSE06-D3(BJ)": 2.78, "rev-vdW-DF2": 2.57, "RPBE": 0.7, "ωB97M-V": 3.12}, {"member": "β-ZrF₄(100)", "note": "[Zr with 1 tfac] → [vacancy] + ZrF₃(tfac).", "r²SCAN+rVV10": 4.18, "HSE06-D3(BJ)": 3.81, "rev-vdW-DF2": 3.17, "RPBE": 0.58, "ωB97M-V": 4.24}, {"member": "β-ZrF₄(100) with one added ZrF₄ unit", "note": "[Zr with 1 tfac] → [vacancy] + ZrF₃(tfac). It starts from a rebuilt surface, 0.06 eV below the prepared one in r²SCAN+rVV10, in which the Zr atom has 6 F as neighbours. HSE06-D3(BJ), rev-vdW-DF2 and above all RPBE put the prepared surface below the rebuilt one, which shifts their values wherever only one side is rebuilt.", "r²SCAN+rVV10": 2.63, "HSE06-D3(BJ)": 2.24, "rev-vdW-DF2": 1.87, "RPBE": -0.13, "ωB97M-V": 2.66}], "agreement": {"margin": 0.03, "all methods but RPBE": {"on_each_member's_sign": {"agree": 20, "disagree": 0}, "on_each_pair's_order": {"agree": 167, "disagree": 15, "too_close_to_tell": 8}}, "all methods": {"on_each_member's_sign": {"agree": 19, "disagree": 1}, "on_each_pair's_order": {"agree": 145, "disagree": 41, "too_close_to_tell": 4}}, "HSE06-D3(BJ) against r²SCAN+rVV10": {"on_each_member's_sign": {"agree": 20, "disagree": 0}, "on_each_pair's_order": {"agree": 171, "disagree": 12, "too_close_to_tell": 7}, "mean_difference": -0.391, "mean_absolute_difference_as_percent_of_the_mean_size": 9.8, "mean_absolute_difference_in_changes_between_members_as_percent_of_their_mean_size": 22.2}, "rev-vdW-DF2 against r²SCAN+rVV10": {"on_each_member's_sign": {"agree": 20, "disagree": 0}, "on_each_pair's_order": {"agree": 176, "disagree": 7, "too_close_to_tell": 7}, "mean_difference": -0.952, "mean_absolute_difference_as_percent_of_the_mean_size": 20.9, "mean_absolute_difference_in_changes_between_members_as_percent_of_their_mean_size": 20.9}, "ωB97M-V against r²SCAN+rVV10": {"on_each_member's_sign": {"agree": 19, "disagree": 0}, "on_each_pair's_order": {"agree": 162, "disagree": 5, "too_close_to_tell": 4}, "mean_difference": -0.0526, "mean_absolute_difference_as_percent_of_the_mean_size": 2.9, "mean_absolute_difference_in_changes_between_members_as_percent_of_their_mean_size": 11.5}, "RPBE against r²SCAN+rVV10": {"on_each_member's_sign": {"agree": 19, "disagree": 1}, "on_each_pair's_order": {"agree": 149, "disagree": 35, "too_close_to_tell": 6}, "mean_difference": -3.16, "mean_absolute_difference_as_percent_of_the_mean_size": 69.3, "mean_absolute_difference_in_changes_between_members_as_percent_of_their_mean_size": 59.9}}}, {"quantity": "the energy of the whole removal from this site, in eV", "methods_and_checks": ["A model of a step in thermal atomic layer etching. Materials and reagents are varied systematically, so this pair needn't be a known or workable etch. Each value is the energy of its equation's right side less the left, so a large positive one is a very unfavourable step. What isn't in square brackets is a gas. Each gas is the one written molecule, though some would condense or form dimers, as those of Al and Ga do strongly. Plane-wave PAW DFT, with no zero-point terms. Learned potentials proposed the structures, r²SCAN+rVV10 converged them, and any other method is a single point on those. RPBE has no dispersion term, so can put a state that dispersion binds, as it does a large adsorbed molecule, far too high. This sort missed our check against the temperatures at which chlorosilanes and TiCl₄ begin to etch fluoride powders, which tests only an order. Over 17 cases, the energy of an atom's whole removal from one flat face in r²SCAN+rVV10 put 28 of 38 like pairs (74%) in the measured order, where the mark was 75% and chance gives 50%. Those cases rest on seven slabs, and no other ligand or sort of surface was tested. With two or more ligands on the atom, one search alone can miss a far lower form. "], "members": [{"member": "GaF₃(01-12) at its fivefold site", "note": "[surface] + Htfac → [vacancy] + GaF₂(tfac) + HF. In r²SCAN+rVV10 the vacancy can heal by 1.1 eV.", "r²SCAN+rVV10": 3.82, "HSE06-D3(BJ)": 3.32, "rev-vdW-DF2": 2.98, "RPBE": 1.71, "ωB97M-V": 3.59}, {"member": "HfF₄(100)", "note": "[surface] + Htfac → [vacancy] + HfF₃(tfac) + HF.", "r²SCAN+rVV10": 3.46, "HSE06-D3(BJ)": 3.05, "rev-vdW-DF2": 2.63, "RPBE": 0.97, "ωB97M-V": 3.42}, {"member": "InF₃(01-12)", "note": "[surface] + Htfac → [vacancy] + InF₂(tfac) + HF.", "r²SCAN+rVV10": 4.01, "HSE06-D3(BJ)": 3.57, "rev-vdW-DF2": 3.17, "RPBE": 1.98, "ωB97M-V": 3.79}, {"member": "LaF₃(0001)", "note": "[surface] + Htfac → [vacancy] + LaF₂(tfac) + HF.", "r²SCAN+rVV10": 5.88, "HSE06-D3(BJ)": 5.38, "rev-vdW-DF2": 4.97, "RPBE": 2.81, "ωB97M-V": 5.95}, {"member": "LiF(100)", "note": "[surface] + Htfac → [vacancy] + Li(tfac) + HF.", "r²SCAN+rVV10": 3.31, "HSE06-D3(BJ)": 3.3, "rev-vdW-DF2": 3.01, "RPBE": 2.45, "ωB97M-V": 3.16}, {"member": "MgF₂(110)", "note": "[surface] + Htfac → [vacancy] + MgF(tfac) + HF. In r²SCAN+rVV10 the vacancy can heal by 1.0 eV.", "r²SCAN+rVV10": 5.35, "HSE06-D3(BJ)": 5.06, "rev-vdW-DF2": 4.69, "RPBE": 3.7, "ωB97M-V": 5.06}, {"member": "ScF₃(100) at its fivefold site", "note": "[surface] + Htfac → [vacancy] + ScF₂(tfac) + HF. In r²SCAN+rVV10 the vacancy can heal by 0.5 eV. Its own record lists a doubt.", "r²SCAN+rVV10": 4.22, "HSE06-D3(BJ)": 4.68, "rev-vdW-DF2": 4.05, "RPBE": 3.99, "ωB97M-V": 4.21}, {"member": "SnF₄(001)", "note": "[surface] + Htfac → [vacancy] + SnF₃(tfac) + HF.", "r²SCAN+rVV10": 4.23, "HSE06-D3(BJ)": 3.76, "rev-vdW-DF2": 3.09, "RPBE": 1.51, "ωB97M-V": 3.95}, {"member": "ZnF₂(110)", "note": "[surface] + Htfac → [vacancy] + ZnF(tfac) + HF. In r²SCAN+rVV10 the vacancy can heal by 0.7 eV.", "r²SCAN+rVV10": 3.53, "HSE06-D3(BJ)": 3.08, "rev-vdW-DF2": 2.76, "RPBE": 1.61, "ωB97M-V": 3.31}, {"member": "fluorinated bixbyite In₂O₃(111), with 3.4 F per nm²", "note": "[surface] + Htfac → [vacancy] + InF₂(tfac) + HF.", "r²SCAN+rVV10": 5.81, "HSE06-D3(BJ)": 5.33, "rev-vdW-DF2": 4.86, "RPBE": 3.37, "ωB97M-V": 5.79}, {"member": "fluorinated monoclinic HfO₂(-111), with 18.3 F per nm²", "note": "[surface] + Htfac → [vacancy] + HfF₃(tfac) + HF. It starts from a rebuilt surface, 1.19 eV below the prepared one in r²SCAN+rVV10, in which the Hf atom has already come out onto the surface, 6.3 Å from its site, and has 6 F as neighbours. An O and an F have also traded sites 8 Å from that atom, which gives 0.2 eV of that gain. The whole face can rebuild to a lower form. Its own record lists a doubt.", "r²SCAN+rVV10": 2.6, "HSE06-D3(BJ)": 2.41, "rev-vdW-DF2": 2.13, "RPBE": 1.19, "ωB97M-V": 2.6}, {"member": "fluorinated monoclinic ZrO₂(-111), with 18.0 F per nm²", "note": "[surface] + Htfac → [vacancy] + ZrF₃(tfac) + HF. It starts from a rebuilt surface, 0.85 eV below the prepared one in r²SCAN+rVV10, in which the Zr atom has already come out onto the surface, 6.4 Å from its site, and has 6 F as neighbours. An O and an F have also traded sites 8 Å from that atom, which gives 0.2 eV of that gain. The whole face can rebuild to a lower form. Its own record lists a doubt.", "r²SCAN+rVV10": 2.54, "HSE06-D3(BJ)": 2.34, "rev-vdW-DF2": 2.09, "RPBE": 1.1, "ωB97M-V": 2.51}, {"member": "fluorinated rutile SnO₂(110), with 9.3 F per nm²", "note": "[surface] + Htfac → [vacancy] + SnF₃(tfac) + HF. Its own record lists a doubt.", "r²SCAN+rVV10": 5.62, "HSE06-D3(BJ)": 5.45, "rev-vdW-DF2": 4.5, "RPBE": 2.71, "ωB97M-V": 5.64}, {"member": "fluorinated wurtzite ZnO(10-10), with 11.9 F per nm²", "note": "[surface] + Htfac → [vacancy] + ZnF(tfac) + HF. Around the vacancy, 1 of the surface's own O has changed site. That state's energy includes this, on which the methods can differ much. The whole face can rebuild to a lower form.", "r²SCAN+rVV10": 2.27, "HSE06-D3(BJ)": 2.08, "rev-vdW-DF2": 1.88, "RPBE": 1.19, "ωB97M-V": 2.14}, {"member": "fluorinated β-Ga₂O₃(010), with 11.6 F per nm²", "note": "[surface] + Htfac → [vacancy] + GaF₂(tfac) + HF. In r²SCAN+rVV10 the vacancy can heal by 1.2 eV. The whole face can rebuild to a lower form.", "r²SCAN+rVV10": 4.04, "HSE06-D3(BJ)": 3.44, "rev-vdW-DF2": 3.23, "RPBE": 1.64, "ωB97M-V": 3.95}, {"member": "α-AlF₃(01-12) at its fivefold site", "note": "[surface] + Htfac → [vacancy] + AlF₂(tfac) + HF. In r²SCAN+rVV10 the vacancy can heal by 0.7 eV.", "r²SCAN+rVV10": 4.66, "HSE06-D3(BJ)": 4.2, "rev-vdW-DF2": 3.87, "RPBE": 2.5, "ωB97M-V": 4.41}, {"member": "α-AlF₃(01-12) at its sixfold site", "note": "[surface] + Htfac → [vacancy] + AlF₂(tfac) + HF. In r²SCAN+rVV10 the vacancy can heal by 0.8 eV.", "r²SCAN+rVV10": 4.72, "HSE06-D3(BJ)": 4.27, "rev-vdW-DF2": 3.93, "RPBE": 2.59, "ωB97M-V": 4.47}, {"member": "α-AlF₃(01-12) with one added AlF₃ unit", "note": "[surface] + Htfac → [vacancy] + AlF₂(tfac) + HF.", "r²SCAN+rVV10": 2.47, "HSE06-D3(BJ)": 2.16, "rev-vdW-DF2": 1.97, "RPBE": 1.08, "ωB97M-V": 2.26}, {"member": "β-ZrF₄(100)", "note": "[surface] + Htfac → [vacancy] + ZrF₃(tfac) + HF.", "r²SCAN+rVV10": 3.33, "HSE06-D3(BJ)": 2.97, "rev-vdW-DF2": 2.55, "RPBE": 0.86, "ωB97M-V": 3.29}, {"member": "β-ZrF₄(100) with one added ZrF₄ unit", "note": "[surface] + Htfac → [vacancy] + ZrF₃(tfac) + HF. It starts from a rebuilt surface, 0.06 eV below the prepared one in r²SCAN+rVV10, in which the Zr atom has 6 F as neighbours. HSE06-D3(BJ), rev-vdW-DF2 and above all RPBE put the prepared surface below the rebuilt one, which shifts their values wherever only one side is rebuilt.", "r²SCAN+rVV10": 1.98, "HSE06-D3(BJ)": 1.41, "ωB97M-V": 1.92}]}, {"quantity": "the energy of the whole removal from the bulk crystal, in eV", "methods_and_checks": ["A model of a step in thermal atomic layer etching. Materials and reagents are varied systematically, so this pair needn't be a known or workable etch. Each value is the energy of its equation's right side less the left, so a large positive one is a very unfavourable step. What isn't in square brackets is a gas. Each gas is the one written molecule, though some would condense or form dimers, as those of Al and Ga do strongly. Plane-wave PAW DFT, with no zero-point terms. Learned potentials proposed the structures, r²SCAN+rVV10 converged them, and any other method is a single point on those. RPBE has no dispersion term, so can put a state that dispersion binds, as it does a large adsorbed molecule, far too high. This sort missed our check against the temperatures at which chlorosilanes and TiCl₄ begin to etch fluoride powders, which tests only an order. Over 17 cases, the energy of an atom's whole removal from one flat face in r²SCAN+rVV10 put 28 of 38 like pairs (74%) in the measured order, where the mark was 75% and chance gives 50%. Those cases rest on seven slabs, and no other ligand or sort of surface was tested. With two or more ligands on the atom, one search alone can miss a far lower form. "], "members": [{"member": "GaF₃(01-12) at its fivefold site", "note": "[Ga's share of the crystal] + Htfac → GaF₂(tfac) + HF. It doesn't depend on the face.", "r²SCAN+rVV10": 1.99, "HSE06-D3(BJ)": 1.62, "rev-vdW-DF2": 1.46, "RPBE": 0.57, "ωB97M-V": 1.8}, {"member": "HfF₄(100)", "note": "[Hf's share of the crystal] + Htfac → HfF₃(tfac) + HF. It doesn't depend on the face.", "r²SCAN+rVV10": 2.54, "HSE06-D3(BJ)": 2.2, "rev-vdW-DF2": 1.92, "RPBE": 0.65, "ωB97M-V": 2.5}, {"member": "InF₃(01-12)", "note": "[In's share of the crystal] + Htfac → InF₂(tfac) + HF. It doesn't depend on the face.", "r²SCAN+rVV10": 2.83, "HSE06-D3(BJ)": 2.49, "rev-vdW-DF2": 2.26, "RPBE": 1.43, "ωB97M-V": 2.62}, {"member": "LaF₃(0001)", "note": "[La's share of the crystal] + Htfac → LaF₂(tfac) + HF. It doesn't depend on the face.", "r²SCAN+rVV10": 4.15, "HSE06-D3(BJ)": 3.91, "rev-vdW-DF2": 3.58, "RPBE": 2.15, "ωB97M-V": 4.18}, {"member": "LiF(100)", "note": "[Li's share of the crystal] + Htfac → Li(tfac) + HF. It doesn't depend on the face.", "r²SCAN+rVV10": 2.15, "HSE06-D3(BJ)": 2.2, "rev-vdW-DF2": 1.95, "RPBE": 1.53, "ωB97M-V": 2.02}, {"member": "MgF₂(110)", "note": "[Mg's share of the crystal] + Htfac → MgF(tfac) + HF. It doesn't depend on the face.", "r²SCAN+rVV10": 3.51, "HSE06-D3(BJ)": 3.34, "rev-vdW-DF2": 3.09, "RPBE": 2.37, "ωB97M-V": 3.29}, {"member": "ScF₃(100) at its fivefold site", "note": "[Sc's share of the crystal] + Htfac → ScF₂(tfac) + HF. It doesn't depend on the face. Its own record lists a doubt.", "r²SCAN+rVV10": 2.94, "HSE06-D3(BJ)": 2.85, "rev-vdW-DF2": 2.54, "RPBE": 1.9, "ωB97M-V": 2.91}, {"member": "SnF₄(001)", "note": "[Sn's share of the crystal] + Htfac → SnF₃(tfac) + HF. It doesn't depend on the face.", "r²SCAN+rVV10": 1.8, "HSE06-D3(BJ)": 1.46, "rev-vdW-DF2": 1.28, "RPBE": 0.33, "ωB97M-V": 1.62}, {"member": "ZnF₂(110)", "note": "[Zn's share of the crystal] + Htfac → ZnF(tfac) + HF. It doesn't depend on the face.", "r²SCAN+rVV10": 2.36, "HSE06-D3(BJ)": 2.07, "rev-vdW-DF2": 1.84, "RPBE": 1.06, "ωB97M-V": 2.18}, {"member": "α-AlF₃(01-12) at its fivefold site", "note": "[Al's share of the crystal] + Htfac → AlF₂(tfac) + HF. It doesn't depend on the face.", "r²SCAN+rVV10": 2.39, "HSE06-D3(BJ)": 2.1, "rev-vdW-DF2": 1.95, "RPBE": 1.08, "ωB97M-V": 2.2}, {"member": "α-AlF₃(01-12) at its sixfold site", "note": "[Al's share of the crystal] + Htfac → AlF₂(tfac) + HF. It doesn't depend on the face.", "r²SCAN+rVV10": 2.39, "HSE06-D3(BJ)": 2.1, "rev-vdW-DF2": 1.95, "RPBE": 1.08, "ωB97M-V": 2.2}, {"member": "α-AlF₃(01-12) with one added AlF₃ unit", "note": "[Al's share of the crystal] + Htfac → AlF₂(tfac) + HF. It doesn't depend on the face.", "r²SCAN+rVV10": 2.39, "HSE06-D3(BJ)": 2.1, "rev-vdW-DF2": 1.95, "RPBE": 1.08, "ωB97M-V": 2.2}, {"member": "β-ZrF₄(100)", "note": "[Zr's share of the crystal] + Htfac → ZrF₃(tfac) + HF. It doesn't depend on the face.", "r²SCAN+rVV10": 2.47, "HSE06-D3(BJ)": 2.16, "rev-vdW-DF2": 1.88, "RPBE": 0.59, "ωB97M-V": 2.42}, {"member": "β-ZrF₄(100) with one added ZrF₄ unit", "note": "[Zr's share of the crystal] + Htfac → ZrF₃(tfac) + HF. It doesn't depend on the face.", "r²SCAN+rVV10": 2.47, "HSE06-D3(BJ)": 2.16, "rev-vdW-DF2": 1.88, "RPBE": 0.59, "ωB97M-V": 2.42}], "agreement": {"margin": 0.03, "all methods but RPBE": {"on_each_member's_sign": {"agree": 14, "disagree": 0}, "on_each_pair's_order": {"agree": 68, "disagree": 12, "too_close_to_tell": 11}}, "all methods": {"on_each_member's_sign": {"agree": 14, "disagree": 0}, "on_each_pair's_order": {"agree": 61, "disagree": 21, "too_close_to_tell": 9}}, "HSE06-D3(BJ) against r²SCAN+rVV10": {"on_each_member's_sign": {"agree": 14, "disagree": 0}, "on_each_pair's_order": {"agree": 77, "disagree": 6, "too_close_to_tell": 8}, "mean_difference": -0.259, "mean_absolute_difference_as_percent_of_the_mean_size": 10.2, "mean_absolute_difference_in_changes_between_members_as_percent_of_their_mean_size": 18.0}, "rev-vdW-DF2 against r²SCAN+rVV10": {"on_each_member's_sign": {"agree": 14, "disagree": 0}, "on_each_pair's_order": {"agree": 68, "disagree": 9, "too_close_to_tell": 14}, "mean_difference": -0.489, "mean_absolute_difference_as_percent_of_the_mean_size": 18.8, "mean_absolute_difference_in_changes_between_members_as_percent_of_their_mean_size": 18.6}, "ωB97M-V against r²SCAN+rVV10": {"on_each_member's_sign": {"agree": 14, "disagree": 0}, "on_each_pair's_order": {"agree": 84, "disagree": 0, "too_close_to_tell": 7}, "mean_difference": -0.13, "mean_absolute_difference_as_percent_of_the_mean_size": 5.2, "mean_absolute_difference_in_changes_between_members_as_percent_of_their_mean_size": 14.4}, "RPBE against r²SCAN+rVV10": {"on_each_member's_sign": {"agree": 14, "disagree": 0}, "on_each_pair's_order": {"agree": 61, "disagree": 21, "too_close_to_tell": 9}, "mean_difference": -1.43, "mean_absolute_difference_as_percent_of_the_mean_size": 54.9, "mean_absolute_difference_in_changes_between_members_as_percent_of_their_mean_size": 66.8}}}]}